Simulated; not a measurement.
{"formula": "Ag2CrV2S6", "space_group": "C2/m", "property": "relaxed structure and formation energy", "method": {"name": "r²SCAN", "program": "dft", "known_error": "On compounds other than oxides and halides in our tests, it missed measured formation enthalpies by 0.06 eV per atom and volumes by 1.6% on average. Its competing phases and elements may have used any of our builds. Put on one zero, their energies agreed within 0.13 meV per atom in nine of ten, but about one magnetic run in fifty ended in another state."}, "notes": ["A learned potential took the relaxation's first steps, and DFT finished it. No distortion of lower symmetry was looked for, except any that an order of spins or orbitals brings, so the crystal may be unstable against one.", "The hull is built from a list of measured and predicted phases of these elements, in the same method. Most of those were relaxed by a learned potential and then loosely by DFT, which in a few left the potential's cell as it was.", "In our tests the cohesive energies of 22 transition metals missed by 0.4 eV per atom on average, and a compound carries its elements' errors in proportion.", "A label such as S1 counts that element's sites, in the structure's order.", "The formation energy is relative to fcc Ag, antiferromagnetic bcc Cr, bcc V and orthorhombic S₈.", "Our list of phases has no other structure of this formula, so none was compared.", "Its gap is called direct or indirect in the zone of the magnetic cell, which is twice as large as the crystal's primitive cell and folds its bands.", "r²SCAN can choose the wrong magnetic order, or give one to a crystal that really has none."], "caution": "Some of these results are doubtful; see the notes after them.", "values": {"formation_energy_eV_per_atom": -0.829, "energy_above_hull_meV_per_atom": 34, "cohesive_energy_eV_per_atom": 4.13, "band_gap_eV": 0.22, "gap_is_direct": false, "least_direct_gap_eV": 0.28, "density_g_per_cm3": 4.26, "volume_Å3_per_atom": 19.9, "magnetic_order": "antiferromagnetic", "kind_of_order_is_decided_in_this_method": true, "net_moment_μB_per_formula_unit": 0.0, "dimensions_of_bonding": 3, "is_polar": false, "nearest_neighbours_Å": {"V–S": 2.31, "Ag–S": 2.36, "Cr–S": 2.38}, "neighbours": {"Ag": "2 S at 2.36 Å (177° apart)", "Cr": "6 S (4 at 2.38 and 2 at 2.42 Å) [CrS₆ octahedron, angles 85 to 95°]", "V": "6 S (2 at 2.31, 2 at 2.38 and 2 at 2.51 Å) and 1 V at 2.91 Å [VS₆ octahedron, angles 80 to 102°]", "S1": "2 V at 2.31 Å and 1 Cr at 2.42 Å", "S2": "1 Ag at 2.36 Å, 1 Cr at 2.38 Å and 2 V at 2.38 and 2.51 Å"}, "shortest_distances_of_other_pairs_Å": {"Cr–V": 3.26, "Ag–Ag": 3.38}, "lowest_mixture_of_other_formulas": [{"formula": "V5S8", "space_group": "C2/m", "share_of_atoms": 0.394, "formation_energy_eV_per_atom": -1.2, "structure_is_from": "the Materials Project"}, {"formula": "AgCrS2", "space_group": "R-3m", "share_of_atoms": 0.364, "formation_energy_eV_per_atom": -0.744, "structure_is_by_analogy": true}, {"formula": "Ag3VS4", "space_group": "Pmn2_1", "share_of_atoms": 0.242, "formation_energy_eV_per_atom": -0.497, "structure_is_from": "our own calculations"}], "energy_above_that_mixture_meV_per_atom": 34}, "structure": {"cell": {"a": 5.839, "b": 10.261, "c": 7.54, "beta": 104.27}, "sites": [["Ag", "4g", 0, 0.1646, 0], ["Cr", "2c", 0, 0, 0.5], ["V", "4h", 0, 0.3583, 0.5], ["S", "4i", 0.3922, 0, 0.703], ["S", "8j", 0.1058, 0.1708, 0.3228]], "relaxed_in": "r²SCAN", "before_relaxation": {"source": "a calculated one from the Alexandria database", "space_group": "C2/m", "cell": {"a": 6.028, "b": 10.329, "c": 7.534, "beta": 104.68}, "sites": [["Ag", "4g", 0, 0.1632, 0], ["Cr", "2c", 0, 0, 0.5], ["V", "4h", 0, 0.3569, 0.5], ["S", "4i", 0.3884, 0, 0.6973], ["S", "8j", 0.1095, 0.1711, 0.3264]]}}, "notes_on_the_results": {"notes": ["Through its 6 S, Cr shares edges with 6 V. Through its 6 S, V shares edges with 3 Cr and 3 V. That count leaves out Ag.", "The AgCrS₂ in the mixture lies 14 meV per atom below a measured form, which is in space group R3m (COD 1534298).", "Calculated moments can open a gap as narrow as this crystal's in one that is really a metal, as r²SCAN's do in TaSe₂, though a real gap may also be wider."]}, "run_times": {"relaxation_and_ground_state": ["The learned potential PET-OMat, first guess at the structure, which DFT may not use (11 atoms): 10 s on 4 vCPUs (AMD EPYC).", "r²SCAN single point, 2 runs (11 atoms): 16 s (245 k-points, light settings) and 17 s (45 k-points, spin-polarised) on 4 vCPUs (AMD EPYC).", "r²SCAN single point, 26 runs (spin-polarised): from 7 s (11 atoms, 180 k-points) to 53 s (11 atoms, 480 k-points) on 16 vCPUs (AMD EPYC), summing to 10 min.", "r²SCAN relaxation (11 atoms, 192 k-points, spin-polarised, 5 steps): 92 s on 16 vCPUs (AMD EPYC).", "r²SCAN relaxation, 4 runs (spin-polarised): from 19 s (11 atoms, 80 k-points, 8 steps) to 38 s (22 atoms, 50 k-points, 8 steps) on 16 vCPUs, summing to 1.9 min.", "r²SCAN single point with band energies, 3 runs (22 atoms, 240 k-points, spin-polarised): from 34 s (bands at 11 k-points) to 61 s (bands at 127 k-points) on 16 vCPUs (AMD EPYC), summing to 2.4 min.", "Together these used 4.4 vCPU-hours."]}}